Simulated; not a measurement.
{"formula": "Ni5HfO4(BO3)2", "space_group": "Pnma", "property": "relaxed structure and formation energy", "method": {"name": "r²SCAN+U (U = 2.4 eV on Ni)", "program": "dft", "known_error": "On oxides and halides with a U in our tests, it missed measured formation enthalpies by 0.03 eV per atom and volumes by 1% on average. Its competing phases and elements may have used any of our builds. Put on one zero, their energies agreed within 0.13 meV per atom in nine of ten, but about one magnetic run in fifty ended in another state."}, "notes": ["A learned potential took the relaxation's first steps, and DFT finished it. No distortion of lower symmetry was looked for, except any that an order of spins or orbitals brings, so the crystal may be unstable against one.", "The values with spin–orbit coupling rest on a further run, with no atom moved and the spins started along c. All the others leave it out.", "The hull is built from a list of measured and predicted phases of these elements, in the same method. Most of those were relaxed by a learned potential and then loosely by DFT, which in a few left the potential's cell as it was.", "The energies of the metals with a U, and of O₂, F₂ and Cl₂, each have a shift that is fitted to measured formation enthalpies.", "A label such as Ni1 counts that element's sites, in the structure's order.", "Our list of phases has no other structure of this formula, so none was compared.", "In our tests on oxides of divalent Mn or Ni, the gap in r²SCAN with a U was mostly too narrow, by up to 1.8 eV.", "r²SCAN+U can choose the wrong magnetic order, or give one to a crystal that really has none."], "caution": "Some of these results are doubtful; see the notes after them.", "structure": {"cell": {"a": 9.326, "b": 6.115, "c": 12.332}, "sites": [["Ni", "4a", 0, 0, 0], ["Ni", "4c", 0.0068, 0.25, 0.4977], ["Ni", "4c", 0.2619, 0.25, 0.386], ["Ni", "8d", 0.0009, 0.5056, 0.7169], ["Hf", "4c", 0.2397, 0.25, 0.8833], ["B", "4c", 0.2274, 0.25, 0.1439], ["B", "4c", 0.2772, 0.25, 0.6352], ["O", "4c", 0.1298, 0.25, 0.6401], ["O", "4c", 0.1517, 0.25, 0.2392], ["O", "4c", 0.1533, 0.25, 0.0451], ["O", "4c", 0.3521, 0.25, 0.7335], ["O", "4c", 0.3534, 0.25, 0.5399], ["O", "4c", 0.3752, 0.25, 0.1428], ["O", "8d", 0.1019, 0.4984, 0.8559], ["O", "8d", 0.1116, 0.5054, 0.4239]], "relaxed_in": "r²SCAN+U (U = 2.4 eV on Ni)", "before_relaxation": {"source": "a measured one from the Crystallography Open Database", "space_group": "Pnma", "cell": {"a": 9.328, "b": 6.12, "c": 12.334}, "sites": [["Ni", "4a", 0, 0, 0], ["Ni", "4c", 0.0064, 0.25, 0.4985], ["Ni", "4c", 0.2611, 0.25, 0.3858], ["Ni", "8d", 0.0013, 0.5051, 0.7169], ["Hf", "4c", 0.2393, 0.25, 0.8834], ["B", "4c", 0.228, 0.25, 0.144], ["B", "4c", 0.277, 0.25, 0.636], ["O", "4c", 0.13, 0.25, 0.641], ["O", "4c", 0.151, 0.25, 0.24], ["O", "4c", 0.152, 0.25, 0.044], ["O", "4c", 0.352, 0.25, 0.735], ["O", "4c", 0.353, 0.25, 0.539], ["O", "4c", 0.375, 0.25, 0.142], ["O", "8d", 0.103, 0.501, 0.856], ["O", "8d", 0.113, 0.506, 0.425]]}}, "values": {"formation_energy_eV_per_atom": -2.088, "energy_above_hull_meV_per_atom": 0, "band_gap_eV": 3.38, "density_g_per_cm3": 6.17, "volume_Å3_per_atom": 9.77, "magnetic_order": "antiferromagnetic", "kind_of_order_is_decided_in_this_method": true, "net_moment_μB_per_formula_unit": 0.0, "formation_energy_with_spin_orbit_eV_per_atom": -2.087, "band_gap_with_spin_orbit_eV": 3.37, "dimensions_of_bonding": 3, "is_polar": false, "nearest_neighbours_Å": {"B–O": 1.37, "Ni–O": 1.96, "Hf–O": 2.02}, "neighbours": {"Ni1 and Ni4": "6 O at 1.96 to 2.19 Å [NiO₆ octahedron, uneven bonds, angles 83 to 98°]", "Ni2 and Ni3": "6 O at 2.03 to 2.15 Å and 1 Ni at 2.75 Å [NiO₆ octahedron, angles 82 to 99°]", "Hf": "6 O at 2.02 to 2.15 Å [HfO₆ octahedron, angles 83 to 100°]", "B1 and B2": "3 O at 1.37 to 1.40 Å", "O1, O2, O5 and O6": "1 B at 1.37 to 1.38 Å and 3 Ni at 2.08 to 2.19 Å", "O3 and O4": "1 B at 1.40 Å, 1 Hf at 2.12 to 2.15 Å and 2 Ni at 2.17 to 2.18 Å", "O7": "3 Ni (1 at 1.96, 1 at 2.02 and 1 at 2.03 Å) and 1 Hf at 2.02 Å", "O8": "4 Ni at 2.03 to 2.15 Å and 1 Hf at 2.10 Å"}, "shortest_distances_of_other_pairs_Å": {"Ni–Hf": 2.89}, "lowest_mixture_of_other_formulas": [{"formula": "Ni3(BO3)2", "space_group": "Pnnm", "share_of_atoms": 0.611, "formation_energy_eV_per_atom": -1.901, "structure_is_from": "the Materials Project"}, {"formula": "NiO", "space_group": "Fm-3m", "share_of_atoms": 0.222, "formation_energy_eV_per_atom": -1.234, "structure_is_from": "the Materials Project"}, {"formula": "HfO2", "space_group": "P2_1/c", "share_of_atoms": 0.167, "formation_energy_eV_per_atom": -3.9, "structure_is_from": "the Materials Project"}], "energy_above_that_mixture_meV_per_atom": -2}, "measured": ["Measured at an unlisted temperature: a = 9.328 Å, b = 6.120 Å and c = 12.334 Å (Bluhm and Müller-Buschbaum, Zeitschrift für anorganische und allgemeine Chemie, 1989; COD 2002430). The relaxed volume is 0.1% smaller. In the measured cell, the relaxed fractional coordinates put every atom within 0.02 Å of its measured place.", "Measured: volume 9.78 Å³/atom (diffraction)."], "notes_on_the_results": {"notes": ["Through its 6 O, each Ni shares edges with 4 to 7 Ni and 1 to 2 Hf, and corners with 2 to 4 Ni (Ni–O–Ni 116 to 164°), 0 to 2 Hf and 2 to 4 B. Through its 6 O, Hf shares edges with 7 Ni, and corners with 4 Ni and 2 B. Through its 3 O, each B shares corners with 8 Ni and 1 Hf.", "The formation energy is relative to Ni's fitted energy, hcp Hf, α-rhombohedral B and O₂'s fitted energy.", "The relaxed crystal is itself among the listed phases, one from the Materials Project, and the Materials Project or the COD lists a sample in its space group.", "Occupations of the d shells' natural orbitals, out of 1 for each spin, with U = 2.4 eV on Ni: Ni1, majority 1.00 × 4, 0.99 and minority 1.00 × 2, 0.99, 0.16, 0.11; Ni2, majority 1.00 × 3, 0.99 × 2 and minority 1.00 × 2, 0.99, 0.16, 0.14; Ni3, majority 1.00 × 3, 0.99 × 2 and minority 1.00 × 2, 0.99, 0.16, 0.14; Ni4, majority 1.00 × 4, 0.99 and minority 1.00 × 2, 0.99, 0.16, 0.11.", "Whether the band gap is direct is left open, since the calculated cell is nearly 2 copies of a smaller one, whose bands it folds together."]}, "run_times": {"relaxation_and_ground_state": ["The learned potential PET-OMat, first guess at the structure, which DFT may not use (72 atoms): 18 s on 4 vCPUs (AMD EPYC).", "r²SCAN+U single point, 38 runs (72 atoms): from 47 s to 5.8 min (both of those: 12 k-points, spin-polarised, light settings) on 4 vCPUs, summing to 79 min.", "r²SCAN+U single point, 43 runs (72 atoms, spin-polarised): from 17 s to 1.8 min (both of those: 12 k-points, light settings) on 16 vCPUs, summing to 30 min.", "r²SCAN+U single point, 7 runs (spin-polarised, light settings): from 3 s (72 atoms, 12 k-points) to 5 s (144 atoms, 6 k-points) on one H100 GPU, summing to 29 s.", "r²SCAN+U relaxation (72 atoms, 12 k-points, spin-polarised, 6 steps): 63 s on 16 vCPUs (Intel Xeon).", "r²SCAN+U single point, 2 runs (72 atoms, 12 k-points, spin-polarised, light settings): 19 s each on 16 vCPUs (AMD EPYC).", "r²SCAN+U single point with band energies (72 atoms, 60 k-points, bands at 68 k-points, spin-polarised): 8 s on one H100 GPU.", "r²SCAN+U single point with band energies (72 atoms, 60 k-points, bands at 52 k-points, spin-polarised): 2.9 min on 16 vCPUs (AMD EPYC).", "r²SCAN+U single point with band energies (72 atoms, 12 k-points, bands at 17 k-points, spin-polarised): 1.8 min on 4 vCPUs (Intel Xeon 6975P-C).", "r²SCAN+U+SOC single point with band energies (72 atoms, 12 k-points, bands at 17 k-points): 20 min on 32 vCPUs (AMD EPYC).", "Together these used 26 vCPU-hours and 37 s of an H100."]}}